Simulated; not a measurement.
{"fragment": "SiH2CH3", "formula": "SiCH5", "face": "CoSi(100)", "about": "Part of a network of reactions for the thermal atomic layer deposition of CoSi on itself. The slab was cut from the crystal at rev-vdW-DF2's lattice (a = 4.419 Å), and is 7.5 Å thick, with its lowest 50% of atoms held and Co and Si outermost. In rev-vdW-DF2 it had the lowest surface energy, by only 1 to 3%, of 29 endings of 6 low-index faces that aren't polar, each in its smallest cell, at chemical potentials midway between those of the film's equilibria with its two neighbouring solids. In rev-vdW-DF2's tests of this slab with Cl, CO and an adatom, a finer k-mesh than the energies' moved an energy of adsorption by up to 0.008 eV (0.5%), a wider cell (where the site was the same) by 0.005 eV (0.3%), and more held layers by 0.01 eV (0.7%), where the percentages are of those energies' mean size. The clean slab has no moment in rev-vdW-DF2, but r²SCAN+rVV10 has a magnetic state that is 20 meV an atom lower, which isn't used.", "method": "Plane-wave PAW DFT. rev-vdW-DF2 made the structures and vibrations, from starts that learned potentials proposed, and r²SCAN+rVV10, optB88-vdW and RPBE are single points on those structures. optB88-vdW is close kin to rev-vdW-DF2, so their agreement shows little, and RPBE has no dispersion, so it binds large fragments too weakly. A star marks what is adsorbed. Each fragment is alone in its cell on a clean face, where a film that grows is crowded and rough. Energies are electronic, with no zero-point energy unless they say so. The slab is Co48Si48, with its lowest 48 atoms held, in a cell of 1.17 nm² by 25 Å, with a dipole correction. Its k-mesh is 2×2 shifted for structures and 3×3 for energies, which are extrapolated from a Gaussian smearing of 0.2 eV. Each energy had a search for lower electronic states. rev-vdW-DF2's also tested for a magnet, and the other methods have spin only where it found one. Free molecules and solids were relaxed in rev-vdW-DF2 too, in cells and meshes of their own, and each method has one cutoff for them and the slab. Atoms count as bonded within 1.22 times the sum of their covalent radii plus 0.1 Å, and hollows of different stacking aren't told apart. Wavenumbers are with the slab held still, so by the reduced mass the stretch of a bond to one of its atoms is too low, by up to about half where that atom is much the lighter.", "search": "The learned potential PET-MAD relaxed 40 starts, which were made by docking it at random sites. It then tried 16 changes to the lowest. Another learned potential relaxed 96 more starts. DFT relaxed 5 of the proposed structures.", "known_errors": ["Against 9 binding energies of H, O and small molecules on Ru, Rh and Ir, derived from measurements, the mean absolute error was 0.33 eV (29% of the mean size) in rev-vdW-DF2, 0.49 (43%) in r²SCAN+rVV10, 0.33 (29%) in optB88-vdW and 0.29 (25%) in RPBE. In rev-vdW-DF2, all of them were too strong. RPBE's error is mostly that of NH₃ and two alkanes, which it binds too weakly or not at all. In rev-vdW-DF2, 7 differences between them of over 0.2 eV (0.61 on average) were 25% off, and 100% had the right sign. So rev-vdW-DF2 missed our pass mark (0.2 eV and 25%, with differences under 50% off and 85% right in sign). Trends between faces are barely tested. No measured case had a halogen, a precursor or a large ligand, or was on Mo or a compound.", "A random 75 early fragments were searched again, about three times as hard and from another seed. In rev-vdW-DF2 that found a state over 0.1 eV lower (3% of a mean formation energy) in 6 of them, by at most 0.8 eV. The larger ones among them had had about 50 to 65 starts on PET-MAD, where later ones have 112."], "formation_energy_eV": {"reaction": "CH4(g) + SiH4(g) → SiH2CH3* + 1.5 H2(g)", "rev-vdW-DF2": -1.02, "r²SCAN+rVV10": -1.25, "optB88-vdW": -0.86, "RPBE": -0.24, "range": "1.01 eV, 120% of their mean size (0.39 eV without RPBE)", "signs": "agree"}, "in_rev-vdW-DF2": {"bonded": "Si to 2 Co and 2 Si; H to 1 Co", "bonds_to_the_slab_Å": {"Si5–Co(s)": [2.28, 2.39], "Si5–Si(s)": [2.81, 2.82], "H6–Co(s)": [1.58]}, "own_bonds_Å": {"C1–H2": 1.1, "C1–H3": 1.1, "C1–H4": 1.1, "C1–Si5": 1.89, "Si5–H6": 1.75, "Si5–H7": 1.51}, "bader_charge_e": 0.1, "bader_charges_e": {"C1": -0.71, "H2": 0.02, "H3": 0.02, "H4": 0.01, "Si5": 1.82, "H6": -0.42, "H7": -0.65}, "work_function_eV": {"clean": 4.79, "with_it": 4.55}, "d_band_centre_of_the_bonded_atoms_when_clean_eV": -1.2, "largest_move_of_a_slab_atom_Å": 0.13, "wavenumbers_cm-1": "74 99 125 182 209 274 466 619 654 694 745 876 942 1226 1392 1396 1658 2000 2930 3009 3017", "poses_and_their_eV_above_it_on_the_structures_mesh": [["Si to 2 Co and 2 Si; H to 1 Co", 0.0], ["Si to 1 Co and 1 Si; H to 1 Co", 0.02], ["Si to 2 Co and 2 Si; H to 1 Co", 0.07], ["Si to 2 Co and 2 Si; H to 1 Co", 0.08]], "structure_Å": "C1 0.00 0.00 2.88; H2 1.09 0.02 3.01; H3 -0.46 0.35 3.82; H4 -0.31 -1.04 2.70; Si5 -0.47 1.18 1.48; H6 -2.21 1.34 1.61; H7 -0.12 2.55 2.05; Co(s) 0.24 0.66 -0.74; Si(s) -0.82 2.88 -0.74; Si(s) -1.33 -1.00 -0.07; Co(s) -2.23 1.19 0.04"}, "run_times": ["a search for a fragment's poses with the learned potential PET-MAD (103 atoms): 288 s on 16 vCPUs (AMD EPYC).", "relaxations with a learned potential, and not DFT (103 atoms): 5 s on one shared H100.", "rev-vdW-DF2 relaxation of a slab, 6 runs (96 to 103 atoms): 26 to 171 s each on 16 vCPUs (AMD EPYC).", "rev-vdW-DF2 single point on a slab, with a search for lower electronic states, 4 runs (96 to 103 atoms): 18 to 648 s each on 16 vCPUs (AMD EPYC).", "r²SCAN+rVV10 single point on a slab, with a search for lower electronic states, 2 runs (96 to 103 atoms): 173 to 228 s each on 16 vCPUs (AMD EPYC).", "optB88-vdW single point on a slab, with a search for lower electronic states, 2 runs (96 to 103 atoms): 42 to 57 s each on 16 vCPUs (AMD EPYC).", "RPBE single point on a slab, with a search for lower electronic states, 2 runs (96 to 103 atoms): 36 to 65 s each on 16 vCPUs (AMD EPYC).", "rev-vdW-DF2 force constants of an adsorbate by finite differences in the DFT code, 2 runs (103 atoms): 360 to 557 s each on 16 vCPUs (AMD EPYC)."]}